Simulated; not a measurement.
{"formula": "PdGa", "space_group": "P2_13", "property": "relaxed structure and ground state", "method": {"name": "vdW-DF-cx", "program": "VASP 6.6.1", "in_general": "The crystal is relaxed with density functional theory in VASP, a plane-wave PAW code, using vdW-DF-cx, a nonlocal van der Waals functional, with spin. DFT starts from a learned potential's guess (PET-MAD or PET-OMat) where that lies near the starting structure, and from the starting structure too where the guess goes far. A few collinear magnetic orders are tried wherever a moment survives, and the relaxation keeps the starting symmetry unless such an order lowers it. All this is at 0 K, for perfectly ordered crystals, without zero-point energy, spin–orbit coupling or a Hubbard U. VASP gives the energies, forces and stresses, and our own optimiser moves the atoms and the cell, with the stress corrected for the finite cutoff."}, "values": {"volume_Å3_per_atom": 14.66, "density_g_per_cm3": 9.97, "formation_energy_eV_per_atom": -0.673, "band_gap_eV": 0.0, "magnetic_order": "none"}, "structure": {"cell": {"a": 4.895}, "sites": [["Pd", "4a", 0.3574, 0.3574, 0.3574], ["Ga", "4a", 0.6568, 0.6568, 0.6568]], "relaxed_in": "vdW-DF-cx", "starting_structure": "a measured one from the Crystallography Open Database", "before_relaxation": {"space_group": "P2_13", "cell": {"a": 4.897}, "sites": [["Pd", "4a", 0.3576, 0.3576, 0.3576], ["Ga", "4a", 0.657, 0.657, 0.657]]}}, "measured": ["Measured at 295 K: a = 4.897 Å (Armbrüster et al., Zeitschrift für Kristallographie - New Crystal Structures 225, 617, 2010; COD 8103055). The relaxed volume is 0.1% smaller. In the measured cell, the relaxed fractional coordinates put every atom within 0.01 Å of its measured place."], "notes_on_the_results": {"notes": ["Relaxed PdGa: space group P2_13, 8 atoms in the primitive cell, 14.66 Å³ per atom, 9.97 g/cm³", "Neighbours: Pd has 7 Ga (1 at 2.54, 3 at 2.57 and 3 at 2.70 Å) and 6 Pd at 3.01 Å. Ga has 7 Pd (1 at 2.54, 3 at 2.57 and 3 at 2.70 Å) and 6 Ga at 3.03 Å.", "Formation energy: −0.673 eV per atom, from fcc Pd (space group Fm-3m) and α-Ga (space group Cmce).", "Magnetism: no moments. No lower state came from starting with parallel spins.", "Band gap (vdW-DF-cx): none, so it is a metal. Its electrons could fill whole bands, but these overlap the next by at least 1.50 eV. The density of states at the Fermi level, averaged over about 0.1 eV, is 0.27 per eV per atom."]}, "run_times": {"this_calculation": ["VASP, vdW-DF-cx single point, 4 runs (8 atoms): from 24 s (54 k-points, spin-polarised, light settings) to 1.9 min (250 k-points, spin-polarised, light settings) on 16 vCPUs, summing to 3.5 min.", "The learned potential PET-OMat, finite-difference Hessian to precondition DFT's relaxation (8 atoms): 10 s on 4 vCPUs (AMD EPYC).", "VASP, vdW-DF-cx relaxation (8 atoms, 250 k-points, 3 steps): 1.9 min on 16 vCPUs (AMD EPYC).", "VASP, vdW-DF-cx single point with band energies (8 atoms, 432 k-points, bands at 69 k-points): 84 s on 16 vCPUs (Intel Xeon).", "Together these used 1.8 vCPU-hours."]}}